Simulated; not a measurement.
{"formula": "InAlAs2", "space_group": "I-42d", "property": "vacancy", "of": {"defect": "As vacancy", "charge": 0}, "method": {"name": "r²SCAN+rVV10 supercell, relaxed in a fixed cell", "program": "dft", "known_error": "In 25 pure metals the vacancy's energy was 0.3 eV from the measured one on average and up to 1.1 eV off, and five vacancies other than O's in compounds with a gap were 0.2 to 1.1 eV too low; no alloy or metallic compound was checked, and of magnetic compounds only two oxides, whose O vacancies were 0.3 and 0.9 eV too high."}, "notes": ["It is in a supercell of 64 atoms that repeats every 11.7 Å.", "In the compound the chemical potential of As is at most its element's, and wherever it is lower, the vacancy costs less by as much.", "Only the neutral defect was calculated, though in a crystal with a gap a charged one may cost less.", "The remaining notes are on the crystal's structure and ground state.", "The gap in r²SCAN+rVV10 is typically 20 to 30% too narrow, by our tests."], "values": {"formation_energy_with_its_atom_put_in_its_element_eV": 3.67, "the_same_with_no_atom_moved_eV": 4.23, "element_as": "grey As (space group R-3m)", "change_of_net_moment_muB": 1.0}, "structure": {"cell": {"a": 5.871, "c": 11.689}, "sites": [["In", "4a", 0, 0, 0], ["Al", "4b", 0, 0, 0.5], ["As", "8d", 0.2761, 0.25, 0.125]], "relaxed_in": "r²SCAN+rVV10", "starting_structure": "a calculated one from the Alexandria database"}, "ground_state": {"method": "r²SCAN+rVV10", "program": "dft", "energy_above_hull_meV_per_atom": 0, "magnetic_order": "none"}, "notes_on_the_results": {"notes": ["Relaxing moves the nearest atoms: 2 Al by 0.02 Å outwards on average; 2 In by 0.52 Å inwards on average. The distances that shorten by 0.4 Å or more, to under 3.6 Å, are 1 In–In from 4.14 to 3.39 Å and 2 Al–In from 4.14 to 3.51 Å.", "The crystal's gap in r²SCAN+rVV10 is 1.34 eV, and the vacancy leaves 1.0 electrons in it, about 0.6 eV above the valence band. Its empty levels lie down to about 0.2 eV under the conduction band.", "A learned potential (PET-OMat) gave DFT its first guess, and found no other low minimum by pushing the atoms around this vacancy. From the undistorted crystal, DFT reached the same energy.", "The remaining notes are on the crystal's structure and ground state.", "An estimate puts this formula's other structure higher. It rests on a stored DFT result in the DFT code's r²SCAN, shifted by a fit to the scale of the DFT code's r²SCAN+rVV10. Only the shift depends on a structure that a learned potential relaxed."]}, "run_times": {"this_property": ["The learned potential PET-OMat, relaxations of a supercell with a vacancy (63 atoms, 1 defect position): 33 s on 16 vCPUs (AMD EPYC).", "r²SCAN+rVV10 relaxation in a fixed cell, 5 runs (9 k-points): from 39 s (64 atoms, 4 steps) to 78 s (63 atoms, 7 steps) on 16 vCPUs (AMD EPYC), summing to 5.6 min.", "r²SCAN+rVV10 single point, 6 runs (63 atoms, spin-polarised): from 62 s to 2.5 min (both of those: 9 k-points) on 16 vCPUs (AMD EPYC), summing to 8.8 min.", "r²SCAN+rVV10 single point, 2 runs (8 atoms): 8 s (72 k-points) and 11 s (128 k-points) on 4 vCPUs (AMD EPYC).", "Together these used 4.0 vCPU-hours.", "Its runs, timed or not, include those on the perfect crystal, but not any shared ones behind its element's energy."]}}